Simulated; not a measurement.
{"series": "Capture at the levels of As_Ga in In₀.₅Ga₀.₅As, with In and Ga in alternate (001) planes (the real alloy is mostly random)", "what_changes": "the charge", "about": "These values are gathered from the members' own records, and the series may have further members that aren't given here. A pair of members is compared in the methods that have both. The methods disagree on it if two put it in opposite orders, each by more than any stated margin, and it's otherwise too close to tell if one is within that margin. Signs are counted likewise. A percentage is null where the mean size is within the margin. Agreement between methods doesn't show that they're right.", "quantities": [{"quantity": "the level above the valence band, in eV", "methods_and_checks": ["DFT, in supercells of 120 to 224 sites, with the screened hybrid HSE06, r²SCAN with 1/ε∞ of exact exchange (DD-r²SCAN), the middle-range hybrid HISS and plain r²SCAN. Each has its own band edges and its own curves, along the line between the two charges' minima. A small v is a vacancy. HSE06's levels passed their lab check, missing 55 measured ones, mostly in Si, Ge and GaN, by 0.13 eV on average (10% of the gap), while HISS's and r²SCAN's failed it. HSE06's differences within a host missed by 0.14 eV, nearly their own mean size, its only three in oxides were about 0.4 eV too shallow, and no gate oxide or silicon nitride was checked."], "members": [{"member": "(+2/+1)", "HSE06": 0.28, "DD-r²SCAN": 0.21, "HISS": 0.44, "r²SCAN": 0.01}, {"member": "(+1/0)", "note": "It's outside the gap in r²SCAN.", "HSE06": 0.56, "DD-r²SCAN": 0.54, "HISS": 0.75, "r²SCAN": 0.32}], "agreement": {"margin": 0.03, "all methods": {"on_each_member's_sign": {"disagree": 0}, "on_each_pair's_order": {"disagree": 0}}, "DD-r²SCAN against HSE06": {"on_each_member's_sign": {"disagree": 0}, "on_each_pair's_order": {"disagree": 0}, "mean_difference": -0.045, "mean_absolute_difference_as_percent_of_the_mean_size": 10.7, "mean_absolute_difference_in_changes_between_members_as_percent_of_their_mean_size": 17.9}, "HISS against HSE06": {"on_each_member's_sign": {"disagree": 0}, "on_each_pair's_order": {"disagree": 0}, "mean_difference": 0.175, "mean_absolute_difference_as_percent_of_the_mean_size": 41.7, "mean_absolute_difference_in_changes_between_members_as_percent_of_their_mean_size": 10.7}, "r²SCAN against HSE06": {"on_each_member's_sign": {"disagree": 0}, "on_each_pair's_order": {"disagree": 0}, "mean_difference": -0.255, "mean_absolute_difference_as_percent_of_the_mean_size": 60.7, "mean_absolute_difference_in_changes_between_members_as_percent_of_their_mean_size": 10.7}}}, {"quantity": "the mean of the two charges' relaxation energies, in eV", "methods_and_checks": ["DFT, in supercells of 120 to 224 sites, with the screened hybrid HSE06, r²SCAN with 1/ε∞ of exact exchange (DD-r²SCAN), the middle-range hybrid HISS and plain r²SCAN. Each has its own band edges and its own curves, along the line between the two charges' minima. A small v is a vacancy. These missed their lab check: 20 in HSE06, mostly in GaN, were too large by 0.17 eV on average (53% of their mean), as an offset and not a factor, though changes within a host were good to 28%."], "members": [{"member": "(+2/+1)", "HSE06": 0.17, "DD-r²SCAN": 0.17, "HISS": 0.19, "r²SCAN": 0.15}, {"member": "(+1/0)", "HSE06": 0.12, "DD-r²SCAN": 0.12, "HISS": 0.14}]}, {"quantity": "the classical barrier to capturing an electron, in eV, where the level is in the gap and the curves give one under 2.5", "methods_and_checks": ["DFT, in supercells of 120 to 224 sites, with the screened hybrid HSE06, r²SCAN with 1/ε∞ of exact exchange (DD-r²SCAN), the middle-range hybrid HISS and plain r²SCAN. Each has its own band edges and its own curves, along the line between the two charges' minima. A small v is a vacancy. These missed their lab check: half of 16 in HSE06 were 0.12 to 2.3 eV where the measured activation energy is under 0.09, so a high one doesn't show that the real capture is slow."], "members": [{"member": "(+2/+1)", "HSE06": 0.05, "r²SCAN": 0.03}, {"member": "(+1/0)", "HSE06": 0.01, "DD-r²SCAN": 0.0, "HISS": 0.01}]}, {"quantity": "the classical barrier to capturing a hole, in eV, where the level is in the gap and the curves give one under 2.5", "methods_and_checks": ["DFT, in supercells of 120 to 224 sites, with the screened hybrid HSE06, r²SCAN with 1/ε∞ of exact exchange (DD-r²SCAN), the middle-range hybrid HISS and plain r²SCAN. Each has its own band edges and its own curves, along the line between the two charges' minima. A small v is a vacancy. These missed their lab check: half of 16 in HSE06 were 0.12 to 2.3 eV where the measured activation energy is under 0.09, so a high one doesn't show that the real capture is slow."], "members": [{"member": "(+2/+1)", "HSE06": 0.02, "DD-r²SCAN": 0.0, "HISS": 0.09, "r²SCAN": 0.03}, {"member": "(+1/0)"}]}]}